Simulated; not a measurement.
{"formula": "Ca2GeO4", "space_group": "P2_1/c", "property": "elastic stiffness", "method": {"name": "r²SCAN, from the stresses under strains of about 1% with the atoms relaxed, at 0 K", "program": "dft", "known_error": "In our tests of r²SCAN on semiconductors and insulators without moments, the bulk modulus was typically 6% from the measured one (167 crystals), and the shear modulus 4%, mostly too high (57)."}, "notes": ["The constants are the independent ones, in Voigt's notation, with x along a and y in the plane of a and b.", "The first three moduli are a polycrystal's, as Hill's means of Reuss's and Voigt's bounds, and they give the sound speeds and the Debye temperature. The hydrostatic bulk modulus is a single crystal's, in the limit of zero pressure. The minimum conductivity is Cahill's estimate of what vibrations alone would carry in the same solid fully disordered, at high temperature, and isn't the crystal's.", "An elastically stable crystal can still have unstable vibrations.", "The remaining notes are on the crystal's structure and ground state.", "The gap in r²SCAN is typically 20 to 30% too narrow, by our tests."], "values": {"bulk_modulus_GPa": 101, "shear_modulus_GPa": 45.6, "young_modulus_GPa": 119, "poisson_ratio": 0.3, "elastically_stable": true, "elastic_constants_GPa": {"C11": 176, "C12": 47.8, "C13": 65.8, "C22": 213, "C23": 69.6, "C33": 169, "C44": 44.4, "C55": 30.8, "C66": 44.2, "C15": 7.2, "C25": -1.6, "C35": 20.5, "C46": -9.6}, "density_g_per_cm3": 3.94, "hydrostatic_bulk_modulus_GPa": 99.1, "bulk_modulus_bounds_GPa": [99.1, 103], "shear_modulus_bounds_GPa": [42.3, 48.8], "universal_anisotropy_index": 0.81, "bulk_over_shear_modulus": 2.21, "young_moduli_along_x_y_z_GPa": [148, 178, 119], "linear_compressibilities_along_x_y_z_per_TPa": [3.69, 2.6, 3.8], "longitudinal_sound_speed_km_per_s": 6.4, "transverse_sound_speed_km_per_s": 3.4, "mean_sound_speed_km_per_s": 3.8, "debye_temperature_K": 481, "minimum_lattice_thermal_conductivity_W_per_m_K": 1.3}, "measured": ["Measured on Ca2GeO4 (γ, olivine type, Pnma): density 3.53 g/cm³.", "Measured on Ca2GeO4 (α): density 3.62 g/cm³."], "structure": {"cell": {"a": 5.653, "b": 6.886, "c": 10.444, "beta": 116.07}, "sites": [["Ca", "4e", 0.0066, -0.0008, 0.2952], ["Ca", "4e", 0.2828, 0.6519, 0.5641], ["Ge", "4e", 0.3587, 0.2162, 0.5821], ["O", "4e", 0.1399, 0.1613, 0.1352], ["O", "4e", 0.2662, 0.5247, 0.0485], ["O", "4e", 0.2921, 0.1564, 0.9224], ["O", "4e", 0.3093, 0.7407, 0.7946]], "relaxed_in": "r²SCAN", "starting_structure": "a guess, made by putting other elements into another crystal's structure, and relaxing or resizing it with learned potentials"}, "ground_state": {"method": "r²SCAN", "program": "dft", "energy_above_hull_meV_per_atom": 42, "magnetic_order": "none"}, "notes_on_the_results": {"notes": ["The remaining notes are on the crystal's structure and ground state.", "The crystal lies 42 meV per atom above another structure of this formula, a measured one (COD 2104154) in space group Pnma."]}, "run_times": {"this_property": ["r²SCAN relaxation in a fixed cell for the elastic constants, 9 runs (28 atoms, 60 k-points): from 16 s to 50 s (both of those: 5 steps) on 16 vCPUs, summing to 4.9 min."]}}